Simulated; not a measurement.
{"series": "Capture at the levels of Sn_Hf–v_O in monoclinic HfO₂", "what_changes": "the charge", "about": "These values are gathered from the members' own records, and the series may have further members that aren't given here. A pair of members is compared in the methods that have both. The methods disagree on it if two put it in opposite orders, each by more than any stated margin, and it's otherwise too close to tell if one is within that margin. Signs are counted likewise. A percentage is null where the mean size is within the margin. Agreement between methods doesn't show that they're right.", "quantities": [{"quantity": "the level above the valence band, in eV", "methods_and_checks": ["DFT, in supercells of 120 to 224 sites, with the screened hybrid HSE06, r²SCAN with 1/ε∞ of exact exchange (DD-r²SCAN), the middle-range hybrid HISS and plain r²SCAN. Each has its own band edges and its own curves, along the line between the two charges' minima. A small v is a vacancy. HSE06's levels passed their lab check, missing 55 measured ones, mostly in Si, Ge and GaN, by 0.13 eV on average (10% of the gap), while HISS's and r²SCAN's failed it. HSE06's differences within a host missed by 0.14 eV, nearly their own mean size, its only three in oxides were about 0.4 eV too shallow, and no gate oxide or silicon nitride was checked."], "members": [{"member": "(+1/0)", "note": "It lies on site 2 of O's 2 kinds (3 Hf at a mean 2.08 Å in the crystal). +1 is never the stable charge.", "HSE06": 2.75, "DD-r²SCAN": 3.27, "HISS": 3.4, "r²SCAN": 2.0}, {"member": "(0/-1)", "note": "It lies on site 2 of O's 2 kinds (3 Hf at a mean 2.08 Å in the crystal).", "HSE06": 4.69, "DD-r²SCAN": 5.17, "HISS": 5.36, "r²SCAN": 3.93}, {"member": "(-1/-2)", "note": "It lies on site 2 of O's 2 kinds (3 Hf at a mean 2.08 Å in the crystal).", "HSE06": 5.09, "DD-r²SCAN": 5.64, "HISS": 5.79, "r²SCAN": 4.34}], "agreement": {"margin": 0.03, "all methods": {"on_each_member's_sign": {"agree": 3, "disagree": 0}, "on_each_pair's_order": {"agree": 3, "disagree": 0}}, "DD-r²SCAN against HSE06": {"on_each_member's_sign": {"agree": 3, "disagree": 0}, "on_each_pair's_order": {"agree": 3, "disagree": 0}, "mean_difference": 0.517, "mean_absolute_difference_as_percent_of_the_mean_size": 12.4, "mean_absolute_difference_in_changes_between_members_as_percent_of_their_mean_size": 3.0}, "HISS against HSE06": {"on_each_member's_sign": {"agree": 3, "disagree": 0}, "on_each_pair's_order": {"agree": 3, "disagree": 0}, "mean_difference": 0.673, "mean_absolute_difference_as_percent_of_the_mean_size": 16.1, "mean_absolute_difference_in_changes_between_members_as_percent_of_their_mean_size": 2.1}, "r²SCAN against HSE06": {"on_each_member's_sign": {"agree": 3, "disagree": 0}, "on_each_pair's_order": {"agree": 3, "disagree": 0}, "mean_difference": -0.753, "mean_absolute_difference_as_percent_of_the_mean_size": 18.0, "mean_absolute_difference_in_changes_between_members_as_percent_of_their_mean_size": 0.4}}}, {"quantity": "the mean of the two charges' relaxation energies, in eV", "methods_and_checks": ["DFT, in supercells of 120 to 224 sites, with the screened hybrid HSE06, r²SCAN with 1/ε∞ of exact exchange (DD-r²SCAN), the middle-range hybrid HISS and plain r²SCAN. Each has its own band edges and its own curves, along the line between the two charges' minima. A small v is a vacancy. These missed their lab check: 20 in HSE06, mostly in GaN, were too large by 0.17 eV on average (53% of their mean), as an offset and not a factor, though changes within a host were good to 28%."], "members": [{"member": "(+1/0)", "note": "It lies on site 2 of O's 2 kinds (3 Hf at a mean 2.08 Å in the crystal). +1 is never the stable charge.", "HSE06": 1.37, "DD-r²SCAN": 1.41, "HISS": 1.49, "r²SCAN": 1.28}, {"member": "(0/-1)", "note": "It lies on site 2 of O's 2 kinds (3 Hf at a mean 2.08 Å in the crystal). r²SCAN's rests on an extended curve.", "HSE06": 0.98, "DD-r²SCAN": 1.07, "HISS": 1.12, "r²SCAN": 0.89}, {"member": "(-1/-2)", "note": "It lies on site 2 of O's 2 kinds (3 Hf at a mean 2.08 Å in the crystal).", "HSE06": 0.74, "DD-r²SCAN": 0.77, "HISS": 0.8, "r²SCAN": 0.67}], "agreement": {"margin": 0.03, "all methods": {"on_each_member's_sign": {"agree": 3, "disagree": 0}, "on_each_pair's_order": {"agree": 3, "disagree": 0}}, "DD-r²SCAN against HSE06": {"on_each_member's_sign": {"agree": 3, "disagree": 0}, "on_each_pair's_order": {"agree": 3, "disagree": 0}, "mean_difference": 0.0533, "mean_absolute_difference_as_percent_of_the_mean_size": 5.2, "mean_absolute_difference_in_changes_between_members_as_percent_of_their_mean_size": 9.5}, "HISS against HSE06": {"on_each_member's_sign": {"agree": 3, "disagree": 0}, "on_each_pair's_order": {"agree": 3, "disagree": 0}, "mean_difference": 0.107, "mean_absolute_difference_as_percent_of_the_mean_size": 10.4, "mean_absolute_difference_in_changes_between_members_as_percent_of_their_mean_size": 12.7}, "r²SCAN against HSE06": {"on_each_member's_sign": {"agree": 3, "disagree": 0}, "on_each_pair's_order": {"agree": 3, "disagree": 0}, "mean_difference": -0.0833, "mean_absolute_difference_as_percent_of_the_mean_size": 8.1, "mean_absolute_difference_in_changes_between_members_as_percent_of_their_mean_size": 3.2}}}, {"quantity": "the classical barrier to capturing an electron, in eV, where the level is in the gap and the curves give one under 2.5", "methods_and_checks": ["DFT, in supercells of 120 to 224 sites, with the screened hybrid HSE06, r²SCAN with 1/ε∞ of exact exchange (DD-r²SCAN), the middle-range hybrid HISS and plain r²SCAN. Each has its own band edges and its own curves, along the line between the two charges' minima. A small v is a vacancy. These missed their lab check: half of 16 in HSE06 were 0.12 to 2.3 eV where the measured activation energy is under 0.09, so a high one doesn't show that the real capture is slow."], "members": [{"member": "(+1/0)", "note": "It lies on site 2 of O's 2 kinds (3 Hf at a mean 2.08 Å in the crystal). +1 is never the stable charge."}, {"member": "(0/-1)", "note": "It lies on site 2 of O's 2 kinds (3 Hf at a mean 2.08 Å in the crystal). DD-r²SCAN's and r²SCAN's rest on an extended curve.", "HSE06": 0.0, "DD-r²SCAN": 0.03, "HISS": 0.0, "r²SCAN": 0.02}, {"member": "(-1/-2)", "note": "It lies on site 2 of O's 2 kinds (3 Hf at a mean 2.08 Å in the crystal).", "HSE06": 0.0, "DD-r²SCAN": 0.01, "HISS": 0.0, "r²SCAN": 0.07}]}]}